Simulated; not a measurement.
{"material": "amorphous Al₇₃Sc₂₇ oxide", "family": "amorphous high-κ oxides", "design": {"base": "Al", "second": "Sc", "second_percent": 27, "third": null, "third_percent": 0, "fourth": null, "fourth_percent": 0, "nitrogen": 0}, "nominal_atomic_percent": {"Al": 29.2, "O": 60.0, "Sc": 10.8}, "method": "One cell of this glass, which learned potentials quenched from the melt and DFT then relaxed. One cell's values scatter about the glass's. Springs kept the hot anions from pairing. So fast a quench leaves more disorder than a real glass has, and the composition may really crystallise or unmix. VASP then calculated the cells in r²SCAN+rVV10 at one k-point, without spin. A cell counts as relaxed if no force is over 0.15 eV/Å. A learned potential proposes how the ions follow a strain or a field, and directions in which it slides are pinned. That can leave one cell's modulus a fifth too high. The moduli are Voigt's averages, an upper bound. Neighbours are counted within 1.32 times the cation's usual distance to its three nearest anions, and their means are over the cations. The mean bond length averages each kind of bond's median. The formation energy is from the elements' crystals and molecules, whose runs had their own cutoff and k-meshes, with no correction. The electrons' responses are plain r²SCAN's. The spectrum is of independent electrons on a finer mesh, with the empty bands raised by HSE06's shift. Tauc's line is fitted where α is 30,000 to 200,000 per cm, and no gap is given where it ends well below the cells' lowest transitions. The index is at 633 nm, from ε∞ in a finite field, with that spectrum's dispersion.", "check_against_measurements": {"summary": "Against measurements on dense films and bulk glasses of oxides and oxynitrides, this method's mean error, and its root-mean-square error in a change, were: density 1% low and 5% (45 cases); Young's modulus 18% low and 21% (29 cases); index 1% high and 3% (34 cases); dielectric constant κ 3% low and 37% (76 cases); Tauc gap 13% low and 23% (31 cases, and 1 with no value). Over amorphous materials of all sorts, they were 1% high and 2% for 50 bond lengths, and 1% high and 13% for 53 coordination numbers. No formation energy or thermal conductivity was compared.", "properties": {"density": {"bar": "met", "least_change_taken_as_resolved": "12%"}, "Young's modulus": {"bar": "missed, with an error in a change of 21% (23% among films), against a bar of 11% and 64% for predicting no change", "least_change_taken_as_resolved": "26%"}, "refractive index": {"bar": "missed, with an error in a change of 4.1% among films, against a bar of 3.5% and 19% for predicting no change", "least_change_taken_as_resolved": "7%"}, "dielectric constant κ": {"bar": "missed, with an error in a change of 37% (45% among films), against a bar of 15% and 90% for predicting no change", "least_change_taken_as_resolved": "57%"}, "Tauc gap": {"bar": "missed, with an error in a change of 23%, against a bar of 9% and 39% for predicting no change", "least_change_taken_as_resolved": "26%"}, "mean bond length": {"bar": "missed, with an error in a change of 2.7% among films, against a bar of 2% and 22% for predicting no change", "least_change_taken_as_resolved": "4%"}, "mean coordination number": {"bar": "missed, with an error in a change of 13% (15% among films), against a bar of 10% and 69% for predicting no change", "least_change_taken_as_resolved": "17%"}}}, "atoms_in_the_cell": {"Al": 29, "O": 60, "Sc": 11}, "density_g_per_cm3": 3.341, "youngs_modulus_gpa": 149.278, "mean_coordination": 5.125, "mean_bond_length_angstrom": 1.921, "formation_energy_ev_per_atom": -3.36, "static_dielectric_constant": 12.448, "refractive_index": 1.794, "tauc_gap_ev": 5.998, "bulk_modulus_gpa": 123.562, "shear_modulus_gpa": 57.474, "electronic_dielectric_constant": 3.153, "hse06_gap_between_levels_at_gamma_ev": 5.545, "failures": [], "structure_from_the_learned_potential": {"cubic_cell_side_angstrom": 10.361, "positions_angstrom": {"Al": [[3.21, 9.353, 5.912], [6.209, 3.515, 1.12], [6.063, 6.382, 0.002], [7.734, 9.542, 8.242], [4.396, 5.368, 7.641], [8.49, 8.358, 0.733], [5.584, 3.025, 5.824], [0.242, 9.07, 6.928], [9.794, 0.453, 9.459], [0.791, 9.5, 1.555], [6.725, 5.465, 4.903], [7.452, 3.337, 3.417], [4.166, 6.642, 5.219], [2.461, 4.609, 9.895], [2.336, 7.831, 3.103], [0.598, 6.647, 10.295], [9.813, 1.143, 6.495], [0.926, 0.084, 4.21], [3.542, 7.964, 0.568], [4.597, 2.572, 9.039], [9.542, 3.649, 0.207], [10.228, 3.65, 5.319], [9.783, 2.024, 3.087], [2.912, 4.094, 5.148], [6.641, 8.14, 5.764], [5.338, 0.506, 6.902], [8.302, 5.634, 1.897], [6.992, 0.347, 4.09], [10.25, 4.252, 8.02]], "O": [[5.38, 5.076, 0.942], [7.048, 5.232, 3.16], [9.113, 2.023, 9.831], [2.424, 8.879, 1.595], [2.43, 6.402, 10.295], [10.042, 5.35, 0.77], [8.361, 9.743, 9.978], [5.725, 7.124, 4.565], [2.652, 0.054, 4.594], [2.645, 3.966, 1.145], [3.858, 4.186, 8.891], [6.109, 2.678, 9.952], [3.882, 6.97, 6.993], [2.709, 4.872, 6.704], [0.434, 0.409, 7.897], [1.356, 4.088, 4.424], [5.561, 2.347, 7.51], [4.078, 7.321, 2.312], [1.878, 6.213, 2.604], [7.048, 8.004, 7.509], [5.411, 7.986, 0.39], [10.269, 8.128, 0.676], [5.822, 2.81, 2.672], [5.516, 6.255, 8.747], [0.122, 2.939, 1.656], [9.273, 3.715, 3.768], [7.925, 8.545, 2.371], [8.292, 0.762, 7.486], [3.406, 8.824, 9.388], [7.633, 9.258, 4.862], [7.888, 6.648, 5.546], [8.674, 4.331, 8.869], [0.907, 0.223, 0.063], [10.255, 5.109, 6.455], [3.248, 1.639, 9.633], [5.992, 1.2, 5.333], [0.182, 1.816, 4.805], [6.031, 10.141, 8.375], [3.857, 5.239, 4.197], [0.954, 3.772, 9.375], [8.071, 1.545, 3.362], [5.076, 9.113, 6.151], [7.08, 3.66, 5.136], [5.424, 4.94, 6.245], [9.769, 2.841, 6.938], [7.742, 6.702, 0.505], [0.381, 6.313, 8.542], [2.91, 7.808, 4.816], [0.268, 0.532, 2.586], [2.973, 1.477, 2.296], [3.574, 0.398, 7.11], [9.472, 6.303, 3.06], [10.345, 7.525, 5.96], [1.949, 8.751, 7.108], [10.129, 9.996, 5.528], [3.977, 2.741, 5.113], [0.727, 8.698, 3.394], [9.331, 8.608, 8.02], [5.598, 10.128, 3.116], [7.98, 3.902, 1.286]], "Sc": [[1.914, 2.027, 0.895], [7.681, 2.54, 8.522], [3.716, 5.307, 2.228], [9.272, 7.935, 4.15], [4.221, 1.28, 3.645], [2.426, 0.034, 8.696], [1.597, 6.597, 6.81], [0.525, 4.844, 2.695], [5.028, 8.273, 8.304], [8.937, 6.744, 7.278], [5.899, 8.286, 2.587]]}}, "structure_relaxed_by_dft": {"cubic_cell_side_angstrom": 10.36, "positions_angstrom": {"Al": [[3.228, 9.282, 5.941], [6.221, 3.504, 1.11], [6.089, 6.359, 0.003], [7.726, 9.563, 8.25], [4.438, 5.4, 7.662], [8.485, 8.375, 0.738], [5.582, 3.007, 5.798], [0.227, 9.084, 6.945], [9.791, 0.463, 9.474], [0.789, 9.489, 1.575], [6.714, 5.48, 4.884], [7.458, 3.341, 3.415], [4.152, 6.472, 5.307], [2.441, 4.615, 9.87], [2.349, 7.829, 3.153], [0.587, 6.657, 10.286], [9.798, 1.159, 6.492], [0.923, 0.06, 4.231], [3.536, 7.992, 0.588], [4.59, 2.591, 9.017], [9.534, 3.653, 0.193], [10.239, 3.645, 5.305], [9.794, 2.02, 3.09], [2.927, 4.058, 5.052], [6.61, 8.131, 5.781], [5.326, 0.497, 6.895], [8.316, 5.639, 1.891], [6.997, 0.335, 4.083], [10.237, 4.284, 8.004]], "O": [[5.387, 5.068, 0.939], [7.062, 5.256, 3.152], [9.107, 2.041, 9.804], [2.424, 8.89, 1.634], [2.423, 6.408, 10.292], [10.038, 5.352, 0.76], [8.355, 9.764, 9.99], [5.679, 7.104, 4.601], [2.663, 10.311, 4.586], [2.624, 3.977, 1.12], [3.817, 4.202, 8.834], [6.105, 2.71, 9.922], [3.919, 7.028, 7.088], [2.81, 4.996, 6.532], [0.422, 0.432, 7.901], [1.36, 4.055, 4.379], [5.543, 2.359, 7.487], [4.081, 7.346, 2.324], [1.879, 6.225, 2.608], [7.057, 8.021, 7.521], [5.392, 7.949, 0.357], [10.265, 8.131, 0.683], [5.855, 2.797, 2.665], [5.609, 6.204, 8.734], [0.118, 2.923, 1.638], [9.272, 3.708, 3.762], [7.922, 8.541, 2.378], [8.275, 0.772, 7.475], [3.399, 8.858, 9.413], [7.61, 9.231, 4.854], [7.877, 6.648, 5.558], [8.664, 4.355, 8.854], [0.903, 0.225, 0.082], [10.324, 5.106, 6.426], [3.244, 1.666, 9.628], [6.001, 1.192, 5.329], [0.199, 1.813, 4.819], [6.021, 10.153, 8.38], [3.911, 5.169, 4.106], [0.942, 3.782, 9.346], [8.082, 1.537, 3.378], [5.085, 9.126, 6.148], [7.064, 3.677, 5.132], [5.388, 4.998, 6.195], [9.72, 2.864, 6.926], [7.755, 6.718, 0.509], [0.368, 6.311, 8.531], [2.891, 7.682, 4.888], [0.266, 0.515, 2.607], [2.943, 1.532, 2.354], [3.56, 0.389, 7.098], [9.482, 6.305, 3.06], [10.314, 7.543, 5.979], [1.928, 8.747, 7.128], [10.113, 10.0, 5.541], [3.971, 2.697, 5.12], [0.726, 8.677, 3.428], [9.331, 8.624, 8.052], [5.593, 10.092, 3.132], [7.986, 3.91, 1.277]], "Sc": [[1.92, 2.03, 0.898], [7.689, 2.557, 8.484], [3.705, 5.329, 2.176], [9.253, 7.923, 4.162], [4.205, 1.216, 3.667], [2.417, 0.052, 8.691], [1.599, 6.633, 6.758], [0.533, 4.852, 2.677], [5.048, 8.268, 8.376], [8.92, 6.766, 7.299], [5.906, 8.237, 2.656]]}}, "run_times": ["melt and quench on the learned potential PET-MAD-S 1.6 (with VASP's single points, to correct its pressure), 6 runs (100 atoms): 3,797 to 9,263 s each on 4 vCPUs (AMD EPYC, Intel Xeon).", "r²SCAN+rVV10 relaxation in VASP, 6 runs (100 atoms): 424 to 1,537 s each on 16 vCPUs (AMD EPYC, Intel Xeon).", "r²SCAN response to a field in VASP, 4 runs (100 atoms): 538 to 1,634 s each on 16 vCPUs (AMD EPYC, Intel Xeon).", "r²SCAN+rVV10 force constants in VASP, 4 runs (100 atoms): 438 to 1,056 s each on 16 vCPUs (AMD EPYC, Intel Xeon).", "r²SCAN+rVV10 elastic constants in VASP, 6 runs (100 atoms): 729 to 2,245 s each on 16 vCPUs (AMD EPYC, Intel Xeon).", "HSE06 levels in VASP, 4 runs (100 atoms): 131 to 293 s each on 16 vCPUs (AMD EPYC).", "r²SCAN optical spectrum in VASP, 4 runs (100 atoms): 476 to 1,257 s each on 16 vCPUs (AMD EPYC)."]}